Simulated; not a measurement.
{"formula": "C11H12O4", "space_group": "Cc", "property": "Bader charges", "method": {"name": "r²SCAN+rVV10, with Bader's analysis of the density", "program": "our DFT code", "known_error": "In our tests on over 100 crystals, our DFT code's and VASP's mean charges of an element differed by 0.01 e in the median, and by about 0.3 e at most, in perchlorates, where our DFT code's match a calculation with all the electrons."}, "notes": ["Sites are numbered by element in the order of the structure's list, and are given only where an element's atoms differ by 0.05 e or more.", "A Bader charge is not an oxidation state: in a salt it's usually smaller, and in an alloy it also counts how the atoms share the space.", "Our own script averages the atoms' charges, and gives any maximum of the density on a bond between two like atoms of a non-metal or metalloid to those atoms.", "The remaining notes are on the crystal's structure and ground state.", "In a crystal of molecules, the gap in r²SCAN+rVV10 was typically 35 to 45% narrower than by G₀W₀ in our tests."], "structure": {"cell": {"a": 5.337, "b": 18.243, "c": 9.433, "beta": 102.95}, "sites": [["C", "4a", 0, 0.0299, 0], ["C", "4a", 0.0053, 0.1039, 0.5825], ["C", "4a", 0.0212, 0.0491, 0.4602], ["C", "4a", 0.1006, 0.1462, 0.112], ["C", "4a", 0.1711, 0.0738, 0.0956], ["C", "4a", 0.194, 0.3707, 0.4372], ["C", "4a", 0.2186, 0.3814, 0.0576], ["C", "4a", 0.2668, 0.4382, 0.8466], ["C", "4a", 0.2671, 0.4434, 0.4239], ["C", "4a", 0.3652, 0.3259, 0.5339], ["C", "4a", 0.3782, 0.2227, 0.8744], ["H", "4a", 0.001, 0.2373, 0.3372], ["H", "4a", 0.0887, 0.082, 0.6904], ["H", "4a", 0.1078, 0.1543, 0.5688], ["H", "4a", 0.1181, 0.4244, 0.104], ["H", "4a", 0.1892, 0.0588, 0.4147], ["H", "4a", 0.1697, 0.3281, 0.0956], ["H", "4a", 0.1834, 0.2259, 0.808], ["H", "4a", 0.2823, 0.4227, 0.7374], ["H", "4a", 0.3527, 0.0521, 0.1549], ["H", "4a", 0.3189, 0.2691, 0.5491], ["H", "4a", 0.3951, 0.166, 0.2684], ["H", "4a", 0.3744, 0.2324, 0.9881], ["O", "4a", 0.1214, 0.4939, 0.3337], ["O", "4a", 0.1327, 0.3823, 0.9], ["O", "4a", 0.2593, 0.1935, 0.2028], ["O", "4a", 0.4639, 0.1499, 0.8554]], "relaxed_in": "r²SCAN+rVV10", "starting_structure": "a measured one from the Crystallography Open Database"}, "values": {"mean_charges_e": {"C": 0.3, "H": 0.11, "O": -1.16}, "charges_of_unlike_sites_e": {"C1": -0.01, "C2": 0.01, "C3": 0.02, "C4": 0.52, "C5": -0.01, "C6": 0.59, "C7": 0.42, "C8": 0.94, "C9": 0.47, "C10": -0.02, "C11": 0.43, "H1": 0.07, "H2": 0.07, "H3": 0.01, "H4": 0.05, "H5": 0.07, "H6": 0.06, "H7": 0.05, "H8": 0.09, "H9": 0.08, "H10": 0.06, "H11": 0.63, "H12": 0.05, "O1": -1.12, "O2": -1.13, "O3": -1.21, "O4": -1.16}, "mean_basin_volumes_Å3": {"C": 8.7, "H": 5.8, "O": 14.4}}, "ground_state": {"method": "r²SCAN+rVV10", "program": "our DFT code", "energy_above_hull_meV_per_atom": 227, "magnetic_order": "none"}, "notes_on_the_results": {"notes": ["The remaining notes are on the crystal's structure and ground state.", "Its volume ends 5% smaller than in the measured structure from which it began. The calculation leaves out thermal and zero-point expansion."]}, "run_times": {"this_property": ["Our DFT code, r²SCAN+rVV10 single point with Bader charges (54 atoms, 108 k-points): 49 s on 16 vCPUs (Intel Xeon)."]}}